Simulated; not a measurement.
{"formula": "LaCuGe", "space_group": "I4_1md", "property": "optical response and colour of a metal", "method": {"name": "r²SCAN", "program": "dft", "known_error": "In our tests on 21 metals, its reflectance near 633 nm missed the measured one by 4 percentage points in the median, but by 19 to 28 in copper, TiN and AuAl₂, and in an earlier test by 38 in VN."}, "notes": ["The spectrum is that of independent particles, without local fields or spin–orbit coupling. The free electrons' damping isn't calculated, but taken as 0.1 eV. The transitions between bands are smeared by 0.1 eV, and their lifetimes, which would smooth peaks and dips, are left out.", "A reflectance is a flat surface's at normal incidence, and the colour is that of its mirror reflection in daylight. They and ε are means over polarisations. The film is free-standing and has that mean ε, and the sunlight is AM1.5G. The sphere is far smaller than the wavelength, and a value for a range is a mean over photon energy.", "r²SCAN puts the filled d bands of Cu too high, so any transitions from them begin too low, in a true metal by some tenths of an eV. r²SCAN misplaces the f levels of La, so the transitions from or to them are unreliable.", "The lowest plasmon is taken as the first energy at which ε₁ rises through zero with an ε₂ under 2, or under 5 if that zero is sharp. The strongest peak of energy loss can lie far higher. Over 8 eV ε₁ often grazes zero, so the plasmon can be many eV wide, and another zero could have counted. Its energy hasn't been tested against measurement."], "caution": "The crystal's structure or ground state is in some doubt; see the notes after the results.", "values": {"unscreened_plasma_energy_of_free_electrons_eV": 1.96, "polarisation_of_plasmon_and_onset": "none, as they are those of the mean ε", "lowest_plasmon_eV": 13.6, "interband_onset_eV": null, "reflectance_percent": {"450 nm": 40, "550 nm": 44, "633 nm": 46, "650 nm": 46}, "permittivity_at_633_nm": {"ε1": 4.1, "ε2": 16}, "interband_ε2": {"0.5 eV": 24, "0.75 eV": 30, "1 eV": 38, "1.25 eV": 30, "1.5 eV": 17, "2 eV": 16, "3 eV": 12, "5 eV": 9.5}, "colour_CIELAB": {"L*": 72, "a*": 2, "b*": 4, "C*": 4}, "sunlight_absorbed_by_an_opaque_piece_percent": 51, "daylight_through_a_10_nm_film_percent": 32, "width_of_hyperbolic_range_eV": 0.0, "absorption_of_a_small_sphere_in_water_um2_per_um3": {"400 to 700 nm": 16, "700 to 1350 nm": 6.2}, "mean_interband_ε2_from_800_to_2500_nm": 29}, "structure": {"cell": {"a": 4.235, "c": 14.731}, "sites": [["La", "4a", 0, 0, 0], ["Cu", "4a", 0, 0, 0.4144], ["Ge", "4a", 0, 0, 0.582]], "relaxed_in": "r²SCAN", "starting_structure": "a calculated one from the Alexandria database"}, "ground_state": {"method": "r²SCAN", "program": "dft", "energy_above_hull_meV_per_atom": 34, "magnetic_order": "none"}, "notes_on_the_results": {"notes": ["The free electrons' plasma energy is 1.96 eV (2.0 across c and 1.9 along c). The mean ε₁ first rises through zero at 0.31 eV, but with an ε₂ of 31 that is too damped to count as a plasmon. The lowest zero that is sharp, or has little loss, is the plasmon at 13.60 eV.", "Up to 8 eV, the mean ε₂ of the transitions between bands has local peaks of 39 at 1.0 eV and 5.1 at 7.6 eV. It is already over 1 at 0.3 eV, the lowest energy that is looked at, so no onset is given. A clear window, in which it stays under 1 just above the plasmon, is looked for only where the plasmon lies under 5 eV.", "At 633 nm, depending on the polarisation, it reflects 44% across c and 49% along c, a contrast of 5 points.", "The absorption of a small sphere of it in water has no strong, clear peak between 0.5 and 5 eV, but rises to 52 μm² per μm³ by 5 eV. The sphere's plasmon needs ε₁ near −3.5 and a small ε₂.", "From 4.77 eV to 5.40 eV, ε₁ is negative for one polarisation and positive for another, and that is the widest of several such stretches. But to count as hyperbolic it has to be larger in size than ε₂ in both, and no such range is 0.05 eV wide. Within that stretch it comes nearest at 5.28 eV, where ε is −1.5 + 8.8i across c and 0.91 + 10i along c.", "The remaining notes are on the crystal's structure and ground state.", "The crystal lies 34 meV per atom above another structure of this formula, one built by analogy with a form of CeCuGe, in space group P6_3/mmc."]}, "run_times": {"this_property": ["r²SCAN single point with independent-particle optics (6 atoms, 400 k-points, 200-point k-mesh for the optics, 107 bands, k·p interpolation between the k-points): 38 s on 4 vCPUs (AMD EPYC)."]}}